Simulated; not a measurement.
{"formula": "Ba6Bi2ON", "space_group": "Fm-3m", "property": "plasma frequency and Fermi velocity", "method": {"name": "r²SCAN+rVV10", "program": "The DFT code and BoltzTraP2 26.3.1", "known_error": "In our tests on 28 metals, its plasma frequencies missed the measured ones by 13% in the median and were mostly too high, most of all in the magnets Fe and FeSn, at 1.7 and 2.6 times the measured."}, "notes": ["BoltzTraP2 interpolated the bands from 35 irreducible k-points. The sums over the Fermi surface are at 300 K, without spin–orbit coupling. The plasma frequency is Drude's, unscreened. All electrons are taken to have one mean free path λ, which isn't calculated. Correlations that make electrons heavier are left out."], "structure": {"cell": {"a": 10.921}, "sites": [["Ba", "24e", 0.2514, 0, 0], ["Bi", "8c", 0.25, 0.25, 0.25], ["O", "4a", 0, 0, 0], ["N", "4b", 0.5, 0.5, 0.5]], "relaxed_in": "r²SCAN+rVV10", "starting_structure": "a calculated one from the Alexandria database"}, "values": {"plasma_frequency_eV": 2.55, "rms_fermi_velocity_1e5_m_per_s": 4.83, "resistivity_times_mean_free_path_1e-16_ohm_m2": 37.0}, "ground_state": {"method": "r²SCAN+rVV10", "program": "dft", "energy_above_hull_meV_per_atom": 18, "magnetic_order": "none"}, "notes_on_the_results": {"notes": ["On their own k-mesh, these sums have 0.35 states per eV and atom at the Fermi level."]}, "run_times": {"this_property": ["r²SCAN+rVV10 single point with band energies, 2 runs (10 atoms, 5×5×5 k-mesh): 11 s (bands at 16 k-points) and 14 s (bands at 35 k-points) on 4 vCPUs (AMD EPYC).", "r²SCAN+rVV10 single point with band energies (10 atoms, 5×5×5 k-mesh, bands at 320 k-points): 27 s on 16 vCPUs (AMD EPYC).", "BoltzTraP2, band interpolation and Boltzmann transport, 2 runs (10 atoms, 6 bands): 4 s (16 irreducible k-points) and 5 s (35 irreducible k-points) on 4 vCPUs (Intel Xeon).", "Together these used 9.5 vCPU-minutes."]}}